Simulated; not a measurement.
{"formula": "Ag2GeTe2S", "space_group": "Cmc2_1", "property": "spin–orbit splittings at the band edges", "method": {"name": "r²SCAN with spin–orbit coupling", "program": "dft", "known_error": "In our tests on 11 semiconductors with no atom heavier than tellurium, r²SCAN's split-off energies were typically 5% under the measured ones (in Carrier and Wei, arXiv:cond-mat/0403409), while its gaps are usually too narrow, and its spin splittings have had only one test against measurement (Sakano et al., arXiv:1205.3005)."}, "notes": ["The bands, and so the gap, were made self-consistent with spin–orbit coupling, with no atom moved.", "Coordinates of k are in the reciprocal axes of the conventional cell.", "The remaining notes are on the crystal's structure and ground state.", "r²SCAN+rVV10 puts Cu's and Ag's filled d levels too high, so such a compound's gap is typically 0.6 to 1.1 eV too narrow, and can close."], "caution": "Some of these results are doubtful; see the notes after them.", "values": {"r²SCAN_gap_without_the_coupling_eV": 0.25, "r²SCAN_gap_with_the_coupling_eV": 0.22, "valence_top_at": "near k = (1, 0.17, 0)", "conduction_bottom_at": "near k = (0.04, 0, 0)", "valence_spin_splitting_meV": 7, "conduction_spin_splitting_meV": 46, "conduction_spin_splitting_coefficient_α_eV_Å": 1.3}, "structure": {"cell": {"a": 13.102, "b": 7.352, "c": 6.824}, "sites": [["Ag", "8b", 0.1386, 0.1679, 0], ["Ge", "4a", 0, 0.355, 0.4977], ["Te", "8b", 0.1633, 0.1932, 0.3988], ["S", "4a", 0, 0.3616, 0.8517]], "relaxed_in": "r²SCAN+rVV10", "starting_structure": "a calculated one from the Alexandria database"}, "ground_state": {"method": "r²SCAN+rVV10", "program": "dft", "energy_above_hull_meV_per_atom": 59, "magnetic_order": "none"}, "notes_on_the_results": {"notes": ["r²SCAN's gap with the coupling, 0.22 eV, is well under HSE06's with spin–orbit coupling, 0.62, which can make the spin splittings many times too large.", "Without the coupling, neither edge is a threefold level that lies clear of the other bands, so no split-off energy is given.", "Spins at the valence edge: the band's two branches lie 7.0 meV apart. The edge lies 0.142 Å⁻¹ from the zone-boundary point k = (1, 0, 0), where time reversal makes them meet, and 5.7 meV higher than the band there. Near that point they part by 2αk, with α of 0.17 eV Å along [1 0 0] and next to nothing across it. But the edge lies in a direction in which they part far less, so it has been moved by something else, and no linear coefficient describes it.", "Spins at the conduction edge: the band's two branches lie 46 meV apart. The edge lies 0.020 Å⁻¹ from Γ, where time reversal makes them meet, and 14 meV lower than the band there. Near Γ they part by 2αk, with a linear coefficient α of 1.26 eV Å along [0 1 0], 1.19 along [1 0 0], and next to nothing at right angles to both. The spins circle round the point at right angles to k, in Rashba's pattern. Their component along any one axis makes up at most 54% of their squared length, with each direction of k weighted by its splitting squared. Rashba's pattern makes up 100% of the spins' squared length, with the same weights."]}, "run_times": {"this_property": ["r²SCAN single point, 2 runs (12 atoms): 17 s (36 k-points) and 28 s (120 k-points) on 4 vCPUs (AMD EPYC).", "r²SCAN single point with band energies, 2 runs (12 atoms, 72 k-points): 29 s (bands at 22 k-points) and 3.0 min (bands at 86 k-points) on 4 vCPUs (AMD EPYC).", "r²SCAN+SOC single point with band energies (12 atoms, 48 k-points, with a search for the band edges over many further k-points): 79 s on 16 vCPUs (AMD EPYC).", "Together these used 38 vCPU-minutes."]}}